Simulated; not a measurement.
{"material": "amorphous Ba₀.₈Nb₀.₂O₁.₁₁N₀.₁₂ on 4H-SiC", "family": "amorphous insulators on GaN and silicon carbide", "design": {"channel": "4H-SiC", "host": "Ba", "guest": "Nb", "share": 0.2, "nitrogen": 0.1}, "what": "one periodic stack of amorphous Ba₀.₈Nb₀.₂O₁.₁₁N₀.₁₂ and 4H-SiC(0001), with two interfaces", "formula": "Ba32Nb8C120H24N6O55Si120", "method": "Quenched from the melt with the learned potential PET-MAD, and partly relaxed in r²SCAN with the channel's inner planes held. The barriers use this stack's line-up, HSE06 edges for the channel, and dielectric-dependent PBE0 edges for the vibrating glass. The channel is two mirrored halves, whose backs are capped with hydrogen and face each other across a gap.", "check_against_measurements": {"summary": "Barriers for holes were compared with 18 photoemission values from three groups, mostly of simple oxides on GaN. A change of insulator within one group's values was 0.63 eV off, against 1.03 eV for predicting no change, but among the metal oxides alone it was hardly better than predicting no change. Barriers for electrons failed the same check (1.6 eV off, no better than no change), and oxynitrides, the interface's own dipole and the other properties are unchecked.", "properties": {"barrier for holes": {"bar": "missed, with an error in a change of 0.63 eV, where 0.5 was allowed and predicting no change gives 1.03", "least_change_taken_as_resolved": "0.65 eV"}}, "failed": {"barrier for electrons": "an error in a change of 1.63 eV, against a bar of 0.50 and 1.60 for predicting no change"}}, "known_limit": "Against 12 measured cases on GaN and SiC, ten of this method's conduction edges were within about 0.8 eV, as often high as low. MgO's was about 3 eV too low, and that of an oxide of Al and Ti 1.5 eV too high. So a change in the barrier for electrons between insulators was no better than predicting none.", "caveats": ["By our own rule, a cell is partly crystallised if its cations' strongest Bragg peak is over half a perfect crystal's. Glassy ones have 0.15 to 0.4 of it, and some lie between.", "The hybrid's gaps of these glasses can miss those of real films by about 2 eV either way. Silica's is 9.9 eV against a measured 8.9 (Afanas'ev and Stesmans, 2000), and MgO's barriers on GaN are 2.3 eV for holes and 0.1 for electrons, against a measured 1.2 and 2.8 (Supardan and colleagues, 2019)."], "quench_ps": 13.8, "partly_crystallised": false, "strongest_bragg_peak_of_the_cations": 0.366, "barriers_ev": {"electrons": -0.079, "holes": 1.265}, "r2scan_gap_at_one_k_point_ev": 1.71, "largest_force_left_ev_angstrom": 1.156, "structure_from_learned_potential": {"lattice_angstrom": [[9.228, 5.328, 0.0], [-9.228, 5.328, 0.0], [0.0, 0.0, 53.618]], "sites_fractional": [["Si", 0.9992, 0.5017, 0.514], ["Si", 0.1704, 0.8408, 0.514], ["Si", 0.997, 0.9976, 0.5014], ["Si", 0.1606, 0.3329, 0.5102], ["Si", 0.3346, 0.663, 0.5119], ["Si", 0.3311, 0.1719, 0.5117], ["Si", 0.502, 0.5034, 0.5081], ["Si", 0.6706, 0.8337, 0.5126], ["Si", 0.4986, 0.0001, 0.5137], ["Si", 0.6641, 0.331, 0.5121], ["Si", 0.8275, 0.6617, 0.512], ["Si", 0.8337, 0.167, 0.5121], ["C", 0.1682, 0.6699, 0.5016], ["C", 0.3338, 0.0044, 0.5005], ["C", 0.1635, 0.1676, 0.4986], ["C", 0.3304, 0.4964, 0.4987], ["C", 0.5013, 0.833, 0.5009], ["C", 0.4995, 0.3339, 0.4991], ["C", 0.6689, 0.6693, 0.4986], ["C", 0.8313, 0.0003, 0.4985], ["C", 0.6657, 0.1654, 0.5005], ["C", 0.8322, 0.499, 0.5003], ["C", 0.9978, 0.8293, 0.5003], ["C", 0.9977, 0.3354, 0.4997], ["Si", 0.1673, 0.6676, 0.4654], ["Si", 0.3342, 0.0005, 0.465], ["Si", 0.1673, 0.1681, 0.463], ["Si", 0.3324, 0.4998, 0.4637], ["Si", 0.4998, 0.8333, 0.4651], ["Si", 0.5005, 0.3329, 0.464], ["Si", 0.6672, 0.6672, 0.4639], ["Si", 0.8314, 0.0001, 0.4632], ["Si", 0.6662, 0.1667, 0.465], ["Si", 0.8329, 0.4992, 0.4648], ["Si", 0.9996, 0.8308, 0.4637], ["Si", 0.9992, 0.3345, 0.4645], ["C", 0.1667, 0.5, 0.4525], ["C", 0.3333, 0.8333, 0.4525], ["C", 0.1667, 1.0, 0.4525], ["C", 0.3333, 0.3333, 0.4525], ["C", 0.5, 0.6667, 0.4525], ["C", 0.5, 0.1667, 0.4525], ["C", 0.6667, 0.5, 0.4525], ["C", 0.8333, 0.8333, 0.4525], ["C", 0.6667, 1.0, 0.4525], ["C", 0.8333, 0.3333, 0.4525], ["C", 0.0, 0.6667, 0.4525], ["C", 0.0, 0.1667, 0.4525], ["Si", 0.1667, 0.5, 0.4172], ["Si", 0.3333, 0.8333, 0.4172], ["Si", 0.1667, 1.0, 0.4172], ["Si", 0.3333, 0.3333, 0.4172], ["Si", 0.5, 0.6667, 0.4172], ["Si", 0.5, 0.1667, 0.4172], ["Si", 0.6667, 0.5, 0.4172], ["Si", 0.8333, 0.8333, 0.4172], ["Si", 0.6667, 1.0, 0.4172], ["Si", 0.8333, 0.3333, 0.4172], ["Si", 0.0, 0.6667, 0.4172], ["Si", 0.0, 0.1667, 0.4172], ["C", 0.1667, 0.6667, 0.4054], ["C", 0.3333, 0.0, 0.4054], ["C", 0.1667, 0.1667, 0.4054], ["C", 0.3333, 0.5, 0.4054], ["C", 0.5, 0.8333, 0.4054], ["C", 0.5, 0.3333, 0.4054], ["C", 0.6667, 0.6667, 0.4054], ["C", 0.8333, 0.0, 0.4054], ["C", 0.6667, 0.1667, 0.4054], ["C", 0.8333, 0.5, 0.4054], ["C", 0.0, 0.8333, 0.4054], ["C", 0.0, 0.3333, 0.4054], ["Si", 0.1667, 0.6667, 0.3702], ["Si", 0.3333, 0.0, 0.3702], ["Si", 0.1667, 0.1667, 0.3702], ["Si", 0.3333, 0.5, 0.3702], ["Si", 0.5, 0.8333, 0.3702], ["Si", 0.5, 0.3333, 0.3702], ["Si", 0.6667, 0.6667, 0.3702], ["Si", 0.8333, 0.0, 0.3702], ["Si", 0.6667, 0.1667, 0.3702], ["Si", 0.8333, 0.5, 0.3702], ["Si", 0.0, 0.8333, 0.3702], ["Si", 0.0, 0.3333, 0.3702], ["C", 1.0, 0.5, 0.3586], ["C", 0.1667, 0.8333, 0.3586], ["C", 0.0, 0.0, 0.3586], ["C", 0.1667, 0.3333, 0.3586], ["C", 0.3333, 0.6667, 0.3586], ["C", 0.3333, 0.1667, 0.3586], ["C", 0.5, 0.5, 0.3586], ["C", 0.6667, 0.8333, 0.3586], ["C", 0.5, 1.0, 0.3586], ["C", 0.6667, 0.3333, 0.3586], ["C", 0.8333, 0.6667, 0.3586], ["C", 0.8333, 0.1667, 0.3586], ["Si", 1.0, 0.5, 0.3233], ["Si", 0.1667, 0.8333, 0.3233], ["Si", 0.0, 0.0, 0.3233], ["Si", 0.1667, 0.3333, 0.3233], ["Si", 0.3333, 0.6667, 0.3233], ["Si", 0.3333, 0.1667, 0.3233], ["Si", 0.5, 0.5, 0.3233], ["Si", 0.6667, 0.8333, 0.3233], ["Si", 0.5, 1.0, 0.3233], ["Si", 0.6667, 0.3333, 0.3233], ["Si", 0.8333, 0.6667, 0.3233], ["Si", 0.8333, 0.1667, 0.3233], ["C", 0.1667, 0.6667, 0.3115], ["C", 0.3333, 0.0, 0.3115], ["C", 0.1667, 0.1667, 0.3115], ["C", 0.3333, 0.5, 0.3115], ["C", 0.5, 0.8333, 0.3115], ["C", 0.5, 0.3333, 0.3115], ["C", 0.6667, 0.6667, 0.3115], ["C", 0.8333, 0.0, 0.3115], ["C", 0.6667, 0.1667, 0.3115], ["C", 0.8333, 0.5, 0.3115], ["C", 0.0, 0.8333, 0.3115], ["C", 0.0, 0.3333, 0.3115], ["H", 0.1667, 0.6667, 0.2915], ["H", 0.3333, 0.0, 0.2915], ["H", 0.1667, 0.1667, 0.2915], ["H", 0.3333, 0.5, 0.2915], ["H", 0.5, 0.8333, 0.2915], ["H", 0.5, 0.3333, 0.2915], ["H", 0.6667, 0.6667, 0.2915], ["H", 0.8333, 0.0, 0.2915], ["H", 0.6667, 0.1667, 0.2915], ["H", 0.8333, 0.5, 0.2915], ["H", 0.0, 0.8333, 0.2915], ["H", 0.0, 0.3333, 0.2915], ["Si", 0.9979, 0.4806, 0.9977], ["Si", 0.1695, 0.8387, 0.9974], ["Si", 0.0004, 0.0151, 0.9972], ["Si", 0.1721, 0.3585, 0.002], ["Si", 0.3073, 0.6387, 0.0015], ["Si", 0.3438, 0.17, 0.9977], ["Si", 0.4999, 0.5013, 0.0002], ["Si", 0.6645, 0.8325, 0.9967], ["Si", 0.495, 0.995, 0.9991], ["Si", 0.694, 0.3311, 0.0015], ["Si", 0.833, 0.6624, 0.9993], ["Si", 0.8311, 0.1865, 0.0025], ["C", 0.1578, 0.6676, 0.0107], ["C", 0.3323, 0.0008, 0.011], ["C", 0.1743, 0.1785, 0.0086], ["C", 0.3411, 0.5006, 0.0153], ["C", 0.4905, 0.8228, 0.0089], ["C", 0.5123, 0.3354, 0.0094], ["C", 0.6688, 0.6696, 0.0107], ["C", 0.8298, 0.0067, 0.0093], ["C", 0.6561, 0.1552, 0.0143], ["C", 0.8422, 0.5048, 0.0127], ["C", 0.0007, 0.841, 0.0088], ["C", 0.0016, 0.3318, 0.0149], ["Si", 0.1642, 0.6672, 0.0464], ["Si", 0.333, 0.0001, 0.0464], ["Si", 0.1682, 0.1689, 0.0459], ["Si", 0.3349, 0.5004, 0.0488], ["Si", 0.4981, 0.8308, 0.0459], ["Si", 0.5027, 0.3335, 0.0461], ["Si", 0.6669, 0.6675, 0.0463], ["Si", 0.8325, 0.0009, 0.046], ["Si", 0.6642, 0.1643, 0.0482], ["Si", 0.8354, 0.5013, 0.0472], ["Si", 0.0004, 0.8349, 0.0457], ["Si", 0.0003, 0.3334, 0.0486], ["C", 0.1667, 0.5, 0.0586], ["C", 0.3333, 0.8333, 0.0586], ["C", 0.1667, 1.0, 0.0586], ["C", 0.3333, 0.3333, 0.0586], ["C", 0.5, 0.6667, 0.0586], ["C", 0.5, 0.1667, 0.0586], ["C", 0.6667, 0.5, 0.0586], ["C", 0.8333, 0.8333, 0.0586], ["C", 0.6667, 1.0, 0.0586], ["C", 0.8333, 0.3333, 0.0586], ["C", 0.0, 0.6667, 0.0586], ["C", 0.0, 0.1667, 0.0586], ["Si", 0.1667, 0.5, 0.0939], ["Si", 0.3333, 0.8333, 0.0939], ["Si", 0.1667, 1.0, 0.0939], ["Si", 0.3333, 0.3333, 0.0939], ["Si", 0.5, 0.6667, 0.0939], ["Si", 0.5, 0.1667, 0.0939], ["Si", 0.6667, 0.5, 0.0939], ["Si", 0.8333, 0.8333, 0.0939], ["Si", 0.6667, 1.0, 0.0939], ["Si", 0.8333, 0.3333, 0.0939], ["Si", 0.0, 0.6667, 0.0939], ["Si", 0.0, 0.1667, 0.0939], ["C", 0.1667, 0.6667, 0.1057], ["C", 0.3333, 0.0, 0.1057], ["C", 0.1667, 0.1667, 0.1057], ["C", 0.3333, 0.5, 0.1057], ["C", 0.5, 0.8333, 0.1057], ["C", 0.5, 0.3333, 0.1057], ["C", 0.6667, 0.6667, 0.1057], ["C", 0.8333, 0.0, 0.1057], ["C", 0.6667, 0.1667, 0.1057], ["C", 0.8333, 0.5, 0.1057], ["C", 0.0, 0.8333, 0.1057], ["C", 0.0, 0.3333, 0.1057], ["Si", 0.1667, 0.6667, 0.1409], ["Si", 0.3333, 0.0, 0.1409], ["Si", 0.1667, 0.1667, 0.1409], ["Si", 0.3333, 0.5, 0.1409], ["Si", 0.5, 0.8333, 0.1409], ["Si", 0.5, 0.3333, 0.1409], ["Si", 0.6667, 0.6667, 0.1409], ["Si", 0.8333, 0.0, 0.1409], ["Si", 0.6667, 0.1667, 0.1409], ["Si", 0.8333, 0.5, 0.1409], ["Si", 0.0, 0.8333, 0.1409], ["Si", 0.0, 0.3333, 0.1409], ["C", 1.0, 0.5, 0.1525], ["C", 0.1667, 0.8333, 0.1525], ["C", 0.0, 0.0, 0.1525], ["C", 0.1667, 0.3333, 0.1525], ["C", 0.3333, 0.6667, 0.1525], ["C", 0.3333, 0.1667, 0.1525], ["C", 0.5, 0.5, 0.1525], ["C", 0.6667, 0.8333, 0.1525], ["C", 0.5, 1.0, 0.1525], ["C", 0.6667, 0.3333, 0.1525], ["C", 0.8333, 0.6667, 0.1525], ["C", 0.8333, 0.1667, 0.1525], ["Si", 1.0, 0.5, 0.1878], ["Si", 0.1667, 0.8333, 0.1878], ["Si", 0.0, 0.0, 0.1878], ["Si", 0.1667, 0.3333, 0.1878], ["Si", 0.3333, 0.6667, 0.1878], ["Si", 0.3333, 0.1667, 0.1878], ["Si", 0.5, 0.5, 0.1878], ["Si", 0.6667, 0.8333, 0.1878], ["Si", 0.5, 1.0, 0.1878], ["Si", 0.6667, 0.3333, 0.1878], ["Si", 0.8333, 0.6667, 0.1878], ["Si", 0.8333, 0.1667, 0.1878], ["C", 0.1667, 0.6667, 0.1996], ["C", 0.3333, 0.0, 0.1996], ["C", 0.1667, 0.1667, 0.1996], ["C", 0.3333, 0.5, 0.1996], ["C", 0.5, 0.8333, 0.1996], ["C", 0.5, 0.3333, 0.1996], ["C", 0.6667, 0.6667, 0.1996], ["C", 0.8333, 0.0, 0.1996], ["C", 0.6667, 0.1667, 0.1996], ["C", 0.8333, 0.5, 0.1996], ["C", 0.0, 0.8333, 0.1996], ["C", 0.0, 0.3333, 0.1996], ["H", 0.1667, 0.6667, 0.2196], ["H", 0.3333, 0.0, 0.2196], ["H", 0.1667, 0.1667, 0.2196], ["H", 0.3333, 0.5, 0.2196], ["H", 0.5, 0.8333, 0.2196], ["H", 0.5, 0.3333, 0.2196], ["H", 0.6667, 0.6667, 0.2196], ["H", 0.8333, 0.0, 0.2196], ["H", 0.6667, 0.1667, 0.2196], ["H", 0.8333, 0.5, 0.2196], ["H", 0.0, 0.8333, 0.2196], ["H", 0.0, 0.3333, 0.2196], ["Ba", 0.1845, 0.8297, 0.6453], ["O", 0.8112, 0.6499, 0.5429], ["O", 0.9833, 0.7069, 0.6782], ["Ba", 0.3552, 0.0165, 0.8201], ["O", 0.513, 0.2063, 0.7354], ["O", 0.2494, 0.8198, 0.6984], ["Ba", 0.6603, 0.4902, 0.7121], ["Ba", 0.4022, 0.1109, 0.6909], ["O", 0.3753, 0.868, 0.9195], ["Ba", 0.9948, 0.0381, 0.5608], ["O", 0.4126, 0.4651, 0.9159], ["O", 0.9136, 0.4755, 0.7081], ["O", 0.4653, 0.4937, 0.9706], ["O", 0.4431, 0.7125, 0.7782], ["O", 0.7213, 0.2149, 0.625], ["O", 0.547, 0.2634, 0.7969], ["O", 0.4535, 0.3964, 0.5791], ["O", 0.3441, 0.8102, 0.8491], ["O", 0.0012, 0.2792, 0.6715], ["O", 0.0916, 0.9376, 0.6014], ["Ba", 0.4108, 0.6685, 0.9441], ["Nb", 0.0571, 0.6778, 0.7121], ["O", 0.4922, 0.9968, 0.5438], ["O", 0.2798, 0.2591, 0.7711], ["O", 0.5123, 0.5242, 0.5391], ["Ba", 0.4353, 0.6567, 0.8243], ["Ba", 0.3603, 0.0848, 0.5765], ["Ba", 0.4667, 0.7313, 0.6908], ["O", 0.6839, 0.9201, 0.6203], ["Ba", 0.6092, 0.6107, 0.8839], ["Nb", 0.5966, 0.0225, 0.6318], ["Ba", 0.3261, 0.2269, 0.8776], ["O", 0.5043, 0.0081, 0.9687], ["Nb", 0.6706, 0.2679, 0.8931], ["Ba", 0.9228, 0.9778, 0.8323], ["O", 0.6984, 0.8431, 0.5421], ["Ba", 0.6658, 0.4167, 0.8334], ["O", 0.3204, 0.0312, 0.7728], ["Ba", 0.3989, 0.8807, 0.7489], ["O", 0.6714, 0.8166, 0.8506], ["O", 0.8923, 0.9109, 0.7902], ["Ba", 0.0807, 0.0101, 0.7575], ["O", 0.995, 0.4993, 0.5438], ["Ba", 0.5675, 0.9409, 0.8753], ["N", 0.7508, 0.4701, 0.8931], ["Ba", 0.1702, 0.8122, 0.8791], ["Ba", 0.1459, 0.4189, 0.6243], ["O", 0.052, 0.1959, 0.7182], ["N", 0.8254, 0.3164, 0.9785], ["O", 0.3169, 0.4385, 0.7068], ["O", 0.8452, 0.1536, 0.5416], ["Ba", 0.9683, 0.0258, 0.6287], ["Ba", 0.6809, 0.7557, 0.762], ["Nb", 0.4559, 0.2594, 0.7666], ["Ba", 0.8872, 0.879, 0.6931], ["O", 0.3423, 0.6334, 0.542], ["O", 0.5299, 0.9817, 0.6648], ["Ba", 0.8646, 0.439, 0.6585], ["Ba", 0.7406, 0.0914, 0.9446], ["O", 0.8221, 0.6355, 0.9694], ["O", 0.3173, 0.5457, 0.5869], ["Nb", 0.6528, 0.4828, 0.562], ["O", 0.3579, 0.1679, 0.9668], ["O", 0.6634, 0.9006, 0.7229], ["O", 0.7865, 0.1795, 0.8983], ["Ba", 0.8468, 0.2974, 0.5773], ["O", 0.4329, 0.9534, 0.6115], ["N", 0.218, 0.0229, 0.9197], ["O", 0.0657, 0.5995, 0.6251], ["N", 0.1795, 0.4899, 0.9779], ["O", 0.754, 0.503, 0.5906], ["O", 0.1633, 0.6449, 0.7377], ["Nb", 0.334, 0.4553, 0.5599], ["N", 0.6527, 0.3354, 0.5445], ["Ba", 0.6183, 0.423, 0.9452], ["O", 0.9987, 0.0388, 0.9669], ["Ba", 0.2215, 0.2759, 0.9449], ["O", 0.1625, 0.8615, 0.5435], ["O", 0.664, 0.8343, 0.9662], ["Ba", 0.0331, 0.6907, 0.5802], ["O", 0.1606, 0.3317, 0.5416], ["O", 0.9611, 0.7648, 0.7285], ["O", 0.5534, 0.4628, 0.7577], ["Ba", 0.5514, 0.4918, 0.6429], ["Ba", 0.9638, 0.8351, 0.9412], ["O", 0.0082, 0.1947, 0.596], ["Nb", 0.1685, 0.2866, 0.6866], ["O", 0.1605, 0.1097, 0.6769], ["Ba", 0.8178, 0.1862, 0.7129], ["O", 0.1896, 0.8563, 0.9662], ["O", 0.6546, 0.6763, 0.6766], ["O", 0.3106, 0.1951, 0.5407], ["N", 0.5602, 0.1925, 0.8635], ["O", 0.1622, 0.9962, 0.8519], ["Ba", 0.2607, 0.4652, 0.7512], ["O", 0.2929, 0.3964, 0.6577], ["Ba", 0.5247, 0.832, 0.5742], ["Nb", 0.3507, 0.0063, 0.9387], ["O", 0.5986, 0.3447, 0.6728], ["O", 0.4713, 0.4513, 0.8493], ["O", 0.5379, 0.1775, 0.9227]]}, "structure_after_r2scan": {"lattice_angstrom": [[9.228, 5.328, 0.0], [-9.228, 5.328, 0.0], [0.0, 0.0, 53.618]], "sites_fractional": [["Si", 0.9979, 0.4994, 0.5134], ["Si", 0.1679, 0.8362, 0.5137], ["Si", 0.9948, 0.9948, 0.5017], ["Si", 0.1607, 0.3321, 0.5096], ["Si", 0.331, 0.6573, 0.513], ["Si", 0.3275, 0.1645, 0.5117], ["Si", 0.4947, 0.4974, 0.5094], ["Si", 0.6697, 0.8303, 0.5124], ["Si", 0.497, 0.9955, 0.5135], ["Si", 0.6613, 0.3269, 0.5122], ["Si", 0.8222, 0.6563, 0.5121], ["Si", 0.8333, 0.1645, 0.5122], ["C", 0.1668, 0.6669, 0.5014], ["C", 0.3322, 0.9996, 0.5002], ["C", 0.1621, 0.1644, 0.4984], ["C", 0.3288, 0.4949, 0.4984], ["C", 0.4988, 0.8285, 0.5013], ["C", 0.4962, 0.3301, 0.4996], ["C", 0.6631, 0.663, 0.4991], ["C", 0.8298, 0.9979, 0.4984], ["C", 0.6645, 0.1622, 0.5006], ["C", 0.8297, 0.4956, 0.5003], ["C", 0.9943, 0.8258, 0.5005], ["C", 0.9962, 0.3331, 0.4995], ["Si", 0.1676, 0.6672, 0.4655], ["Si", 0.3341, 0.9997, 0.465], ["Si", 0.1669, 0.1675, 0.463], ["Si", 0.3325, 0.4998, 0.4638], ["Si", 0.4991, 0.832, 0.4653], ["Si", 0.4999, 0.3323, 0.4644], ["Si", 0.6658, 0.6657, 0.4642], ["Si", 0.8314, 0.0, 0.4632], ["Si", 0.6662, 0.1662, 0.4651], ["Si", 0.8322, 0.4985, 0.4649], ["Si", 0.9989, 0.8302, 0.4637], ["Si", 0.9988, 0.3341, 0.4645], ["C", 0.1667, 0.5, 0.4525], ["C", 0.3333, 0.8333, 0.4525], ["C", 0.1667, 1.0, 0.4525], ["C", 0.3333, 0.3333, 0.4525], ["C", 0.5, 0.6667, 0.4525], ["C", 0.5, 0.1667, 0.4525], ["C", 0.6667, 0.5, 0.4525], ["C", 0.8333, 0.8333, 0.4525], ["C", 0.6667, 1.0, 0.4525], ["C", 0.8333, 0.3333, 0.4525], ["C", 0.0, 0.6667, 0.4525], ["C", 0.0, 0.1667, 0.4525], ["Si", 0.1667, 0.5, 0.4172], ["Si", 0.3333, 0.8333, 0.4172], ["Si", 0.1667, 1.0, 0.4172], ["Si", 0.3333, 0.3333, 0.4172], ["Si", 0.5, 0.6667, 0.4172], ["Si", 0.5, 0.1667, 0.4172], ["Si", 0.6667, 0.5, 0.4172], ["Si", 0.8333, 0.8333, 0.4172], ["Si", 0.6667, 1.0, 0.4172], ["Si", 0.8333, 0.3333, 0.4172], ["Si", 0.0, 0.6667, 0.4172], ["Si", 0.0, 0.1667, 0.4172], ["C", 0.1667, 0.6667, 0.4054], ["C", 0.3333, 0.0, 0.4054], ["C", 0.1667, 0.1667, 0.4054], ["C", 0.3333, 0.5, 0.4054], ["C", 0.5, 0.8333, 0.4054], ["C", 0.5, 0.3333, 0.4054], ["C", 0.6667, 0.6667, 0.4054], ["C", 0.8333, 0.0, 0.4054], ["C", 0.6667, 0.1667, 0.4054], ["C", 0.8333, 0.5, 0.4054], ["C", 0.0, 0.8333, 0.4054], ["C", 0.0, 0.3333, 0.4054], ["Si", 0.1667, 0.6667, 0.3702], ["Si", 0.3333, 0.0, 0.3702], ["Si", 0.1667, 0.1667, 0.3702], ["Si", 0.3333, 0.5, 0.3702], ["Si", 0.5, 0.8333, 0.3702], ["Si", 0.5, 0.3333, 0.3702], ["Si", 0.6667, 0.6667, 0.3702], ["Si", 0.8333, 0.0, 0.3702], ["Si", 0.6667, 0.1667, 0.3702], ["Si", 0.8333, 0.5, 0.3702], ["Si", 0.0, 0.8333, 0.3702], ["Si", 0.0, 0.3333, 0.3702], ["C", 1.0, 0.5, 0.3586], ["C", 0.1667, 0.8333, 0.3586], ["C", 0.0, 0.0, 0.3586], ["C", 0.1667, 0.3333, 0.3586], ["C", 0.3333, 0.6667, 0.3586], ["C", 0.3333, 0.1667, 0.3586], ["C", 0.5, 0.5, 0.3586], ["C", 0.6667, 0.8333, 0.3586], ["C", 0.5, 1.0, 0.3586], ["C", 0.6667, 0.3333, 0.3586], ["C", 0.8333, 0.6667, 0.3586], ["C", 0.8333, 0.1667, 0.3586], ["Si", 1.0, 0.5, 0.3233], ["Si", 0.1667, 0.8333, 0.3233], ["Si", 0.0, 0.0, 0.3233], ["Si", 0.1667, 0.3333, 0.3233], ["Si", 0.3333, 0.6667, 0.3233], ["Si", 0.3333, 0.1667, 0.3233], ["Si", 0.5, 0.5, 0.3233], ["Si", 0.6667, 0.8333, 0.3233], ["Si", 0.5, 1.0, 0.3233], ["Si", 0.6667, 0.3333, 0.3233], ["Si", 0.8333, 0.6667, 0.3233], ["Si", 0.8333, 0.1667, 0.3233], ["C", 0.1667, 0.6667, 0.3115], ["C", 0.3333, 0.0, 0.3115], ["C", 0.1667, 0.1667, 0.3115], ["C", 0.3333, 0.5, 0.3115], ["C", 0.5, 0.8333, 0.3115], ["C", 0.5, 0.3333, 0.3115], ["C", 0.6667, 0.6667, 0.3115], ["C", 0.8333, 0.0, 0.3115], ["C", 0.6667, 0.1667, 0.3115], ["C", 0.8333, 0.5, 0.3115], ["C", 0.0, 0.8333, 0.3115], ["C", 0.0, 0.3333, 0.3115], ["H", 0.1667, 0.6667, 0.2915], ["H", 0.3333, 0.0, 0.2915], ["H", 0.1667, 0.1667, 0.2915], ["H", 0.3333, 0.5, 0.2915], ["H", 0.5, 0.8333, 0.2915], ["H", 0.5, 0.3333, 0.2915], ["H", 0.6667, 0.6667, 0.2915], ["H", 0.8333, 0.0, 0.2915], ["H", 0.6667, 0.1667, 0.2915], ["H", 0.8333, 0.5, 0.2915], ["H", 0.0, 0.8333, 0.2915], ["H", 0.0, 0.3333, 0.2915], ["Si", 0.9963, 0.48, 0.9981], ["Si", 0.1688, 0.838, 0.9976], ["Si", 0.9993, 0.014, 0.9973], ["Si", 0.1717, 0.3579, 0.0023], ["Si", 0.3062, 0.6382, 0.0016], ["Si", 0.3429, 0.1688, 0.9978], ["Si", 0.4982, 0.5005, 0.0003], ["Si", 0.6642, 0.8313, 0.9969], ["Si", 0.4949, 0.9946, 0.9991], ["Si", 0.6926, 0.331, 0.0019], ["Si", 0.8314, 0.6608, 0.9994], ["Si", 0.8315, 0.1861, 0.003], ["C", 0.157, 0.6675, 0.0108], ["C", 0.3323, 0.0003, 0.011], ["C", 0.1737, 0.1774, 0.0084], ["C", 0.3409, 0.5004, 0.0154], ["C", 0.4905, 0.8226, 0.0088], ["C", 0.5109, 0.3348, 0.0094], ["C", 0.6676, 0.6684, 0.0107], ["C", 0.8293, 0.0059, 0.0093], ["C", 0.6556, 0.1544, 0.0142], ["C", 0.8411, 0.5046, 0.0129], ["C", 0.9996, 0.84, 0.0085], ["C", 0.0017, 0.3313, 0.0151], ["Si", 0.1639, 0.667, 0.0464], ["Si", 0.3331, 0.9999, 0.0464], ["Si", 0.1681, 0.169, 0.0459], ["Si", 0.335, 0.5003, 0.0488], ["Si", 0.4975, 0.8302, 0.0458], ["Si", 0.503, 0.3335, 0.0461], ["Si", 0.6666, 0.6672, 0.0462], ["Si", 0.8322, 0.001, 0.0461], ["Si", 0.6639, 0.164, 0.0482], ["Si", 0.8352, 0.5013, 0.0473], ["Si", 0.0002, 0.8347, 0.0456], ["Si", 0.0004, 0.3333, 0.0487], ["C", 0.1667, 0.5, 0.0586], ["C", 0.3333, 0.8333, 0.0586], ["C", 0.1667, 1.0, 0.0586], ["C", 0.3333, 0.3333, 0.0586], ["C", 0.5, 0.6667, 0.0586], ["C", 0.5, 0.1667, 0.0586], ["C", 0.6667, 0.5, 0.0586], ["C", 0.8333, 0.8333, 0.0586], ["C", 0.6667, 1.0, 0.0586], ["C", 0.8333, 0.3333, 0.0586], ["C", 0.0, 0.6667, 0.0586], ["C", 0.0, 0.1667, 0.0586], ["Si", 0.1667, 0.5, 0.0939], ["Si", 0.3333, 0.8333, 0.0939], ["Si", 0.1667, 1.0, 0.0939], ["Si", 0.3333, 0.3333, 0.0939], ["Si", 0.5, 0.6667, 0.0939], ["Si", 0.5, 0.1667, 0.0939], ["Si", 0.6667, 0.5, 0.0939], ["Si", 0.8333, 0.8333, 0.0939], ["Si", 0.6667, 1.0, 0.0939], ["Si", 0.8333, 0.3333, 0.0939], ["Si", 0.0, 0.6667, 0.0939], ["Si", 0.0, 0.1667, 0.0939], ["C", 0.1667, 0.6667, 0.1057], ["C", 0.3333, 0.0, 0.1057], ["C", 0.1667, 0.1667, 0.1057], ["C", 0.3333, 0.5, 0.1057], ["C", 0.5, 0.8333, 0.1057], ["C", 0.5, 0.3333, 0.1057], ["C", 0.6667, 0.6667, 0.1057], ["C", 0.8333, 0.0, 0.1057], ["C", 0.6667, 0.1667, 0.1057], ["C", 0.8333, 0.5, 0.1057], ["C", 0.0, 0.8333, 0.1057], ["C", 0.0, 0.3333, 0.1057], ["Si", 0.1667, 0.6667, 0.1409], ["Si", 0.3333, 0.0, 0.1409], ["Si", 0.1667, 0.1667, 0.1409], ["Si", 0.3333, 0.5, 0.1409], ["Si", 0.5, 0.8333, 0.1409], ["Si", 0.5, 0.3333, 0.1409], ["Si", 0.6667, 0.6667, 0.1409], ["Si", 0.8333, 0.0, 0.1409], ["Si", 0.6667, 0.1667, 0.1409], ["Si", 0.8333, 0.5, 0.1409], ["Si", 0.0, 0.8333, 0.1409], ["Si", 0.0, 0.3333, 0.1409], ["C", 1.0, 0.5, 0.1525], ["C", 0.1667, 0.8333, 0.1525], ["C", 0.0, 0.0, 0.1525], ["C", 0.1667, 0.3333, 0.1525], ["C", 0.3333, 0.6667, 0.1525], ["C", 0.3333, 0.1667, 0.1525], ["C", 0.5, 0.5, 0.1525], ["C", 0.6667, 0.8333, 0.1525], ["C", 0.5, 1.0, 0.1525], ["C", 0.6667, 0.3333, 0.1525], ["C", 0.8333, 0.6667, 0.1525], ["C", 0.8333, 0.1667, 0.1525], ["Si", 1.0, 0.5, 0.1878], ["Si", 0.1667, 0.8333, 0.1878], ["Si", 0.0, 0.0, 0.1878], ["Si", 0.1667, 0.3333, 0.1878], ["Si", 0.3333, 0.6667, 0.1878], ["Si", 0.3333, 0.1667, 0.1878], ["Si", 0.5, 0.5, 0.1878], ["Si", 0.6667, 0.8333, 0.1878], ["Si", 0.5, 1.0, 0.1878], ["Si", 0.6667, 0.3333, 0.1878], ["Si", 0.8333, 0.6667, 0.1878], ["Si", 0.8333, 0.1667, 0.1878], ["C", 0.1667, 0.6667, 0.1996], ["C", 0.3333, 0.0, 0.1996], ["C", 0.1667, 0.1667, 0.1996], ["C", 0.3333, 0.5, 0.1996], ["C", 0.5, 0.8333, 0.1996], ["C", 0.5, 0.3333, 0.1996], ["C", 0.6667, 0.6667, 0.1996], ["C", 0.8333, 0.0, 0.1996], ["C", 0.6667, 0.1667, 0.1996], ["C", 0.8333, 0.5, 0.1996], ["C", 0.0, 0.8333, 0.1996], ["C", 0.0, 0.3333, 0.1996], ["H", 0.1667, 0.6667, 0.2196], ["H", 0.3333, 0.0, 0.2196], ["H", 0.1667, 0.1667, 0.2196], ["H", 0.3333, 0.5, 0.2196], ["H", 0.5, 0.8333, 0.2196], ["H", 0.5, 0.3333, 0.2196], ["H", 0.6667, 0.6667, 0.2196], ["H", 0.8333, 0.0, 0.2196], ["H", 0.6667, 0.1667, 0.2196], ["H", 0.8333, 0.5, 0.2196], ["H", 0.0, 0.8333, 0.2196], ["H", 0.0, 0.3333, 0.2196], ["Ba", 0.1845, 0.822, 0.6411], ["O", 0.7984, 0.6367, 0.543], ["O", 0.9883, 0.676, 0.6754], ["Ba", 0.3454, 0.0048, 0.8214], ["O", 0.5066, 0.1744, 0.7352], ["O", 0.2651, 0.7861, 0.6871], ["Ba", 0.6737, 0.4556, 0.7113], ["Ba", 0.4134, 0.0776, 0.6887], ["O", 0.3673, 0.8628, 0.9198], ["Ba", 0.0191, 0.0477, 0.5582], ["O", 0.4132, 0.4621, 0.9154], ["O", 0.9409, 0.4557, 0.7064], ["O", 0.4632, 0.4915, 0.9706], ["O", 0.4448, 0.6853, 0.7795], ["O", 0.7823, 0.1955, 0.624], ["O", 0.5454, 0.2495, 0.7962], ["O", 0.4389, 0.3772, 0.5806], ["O", 0.3316, 0.7955, 0.8501], ["O", 0.0158, 0.2558, 0.6695], ["O", 0.1135, 0.9433, 0.6002], ["Ba", 0.4112, 0.6676, 0.9446], ["Nb", 0.0851, 0.6566, 0.7066], ["O", 0.4916, 0.9903, 0.5436], ["O", 0.2717, 0.2306, 0.769], ["O", 0.4906, 0.5026, 0.5407], ["Ba", 0.4248, 0.639, 0.8257], ["Ba", 0.3722, 0.0772, 0.5761], ["Ba", 0.4749, 0.7143, 0.692], ["O", 0.7188, 0.9006, 0.621], ["Ba", 0.608, 0.6005, 0.8839], ["Nb", 0.6448, 0.0109, 0.6338], ["Ba", 0.3199, 0.2156, 0.8786], ["O", 0.5045, 0.0074, 0.9686], ["Nb", 0.6639, 0.2555, 0.8931], ["Ba", 0.9143, 0.9558, 0.8314], ["O", 0.7034, 0.8397, 0.5417], ["Ba", 0.659, 0.4045, 0.8333], ["O", 0.3205, 0.0108, 0.7738], ["Ba", 0.4168, 0.8672, 0.7511], ["O", 0.6645, 0.804, 0.8506], ["O", 0.8913, 0.8765, 0.7898], ["Ba", 0.0797, 0.9779, 0.7558], ["O", 0.9937, 0.4994, 0.5433], ["Ba", 0.5566, 0.9242, 0.8761], ["N", 0.7469, 0.4577, 0.8919], ["Ba", 0.1615, 0.7999, 0.8812], ["Ba", 0.182, 0.4463, 0.6257], ["O", 0.0405, 0.1249, 0.7126], ["N", 0.8278, 0.319, 0.9794], ["O", 0.3137, 0.3841, 0.7036], ["O", 0.8462, 0.1501, 0.5418], ["Ba", 0.0248, 0.0718, 0.6256], ["Ba", 0.6783, 0.7273, 0.7621], ["Nb", 0.4495, 0.2318, 0.7656], ["Ba", 0.9006, 0.8444, 0.689], ["O", 0.3335, 0.6244, 0.543], ["O", 0.6196, 0.9909, 0.6688], ["Ba", 0.8763, 0.4155, 0.6563], ["Ba", 0.7422, 0.0897, 0.9456], ["O", 0.8209, 0.6312, 0.9695], ["O", 0.3405, 0.5665, 0.5891], ["Nb", 0.6393, 0.4698, 0.5621], ["O", 0.3581, 0.1666, 0.9669], ["O", 0.6447, 0.8771, 0.7264], ["O", 0.7781, 0.1649, 0.8985], ["Ba", 0.865, 0.3085, 0.5762], ["O", 0.4696, 0.9549, 0.6175], ["N", 0.2135, 0.0198, 0.9202], ["O", 0.0551, 0.5846, 0.6211], ["N", 0.1788, 0.49, 0.9785], ["O", 0.7363, 0.4883, 0.5914], ["O", 0.2186, 0.6394, 0.7294], ["Nb", 0.3137, 0.4374, 0.5646], ["N", 0.6489, 0.3275, 0.5449], ["Ba", 0.6163, 0.419, 0.9456], ["O", 0.9964, 0.0399, 0.9669], ["Ba", 0.2194, 0.2736, 0.9455], ["O", 0.1587, 0.8555, 0.5433], ["O", 0.665, 0.8333, 0.9661], ["Ba", 0.0167, 0.6871, 0.5784], ["O", 0.1615, 0.329, 0.5403], ["O", 0.011, 0.7559, 0.725], ["O", 0.5426, 0.4349, 0.755], ["Ba", 0.5557, 0.4595, 0.643], ["Ba", 0.9597, 0.8335, 0.942], ["O", 0.1041, 0.2617, 0.5898], ["Nb", 0.17, 0.2377, 0.6835], ["O", 0.1608, 0.058, 0.6723], ["Ba", 0.8159, 0.1441, 0.7075], ["O", 0.1883, 0.8545, 0.9663], ["O", 0.6497, 0.6304, 0.6799], ["O", 0.3003, 0.1718, 0.541], ["N", 0.5521, 0.1775, 0.8637], ["O", 0.1488, 0.9814, 0.8532], ["Ba", 0.2827, 0.4463, 0.7481], ["O", 0.2869, 0.3265, 0.6528], ["Ba", 0.5334, 0.8279, 0.5729], ["Nb", 0.3457, 0.0022, 0.9394], ["O", 0.6111, 0.3094, 0.6717], ["O", 0.4648, 0.4397, 0.8496], ["O", 0.5316, 0.1733, 0.9227]]}, "definitions": "The barrier for holes is the channel's valence edge less the insulator's, and that for electrons is the insulator's conduction edge less the channel's. By our own rule, the glass's valence edge passes over one filled level for every 20 anions, which in oxides usually puts it 0.2 to 0.7 eV under the highest, and with nitrogen can put it further. Its conduction edge passes over up to as many empty levels that are spread over fewer than ten atoms.", "run_times": ["r²SCAN and HSE06 on the channel's crystal (8 atoms): 8 s on 16 vCPUs (Intel Xeon).", "melt, quench and vibrations of the glass with PET-MAD, 6 runs (90 atoms): 1,623 to 1,801 s each on 4 vCPUs (AMD EPYC).", "r²SCAN relaxation of the glass in the DFT code, 6 runs (90 atoms): 170 to 760 s each on 16 vCPUs (AMD EPYC, Intel Xeon).", "levels of the glass in the DFT code, once with HSE06 and twice with dielectric-dependent PBE0, 6 runs (90 atoms): 284 to 591 s each on 16 vCPUs (AMD EPYC, Intel Xeon).", "melt and quench of the insulator on the channel with PET-MAD, 10 runs (269 atoms): 977 to 3,625 s each on 16 vCPUs (AMD EPYC).", "r²SCAN relaxation of the stack in the DFT code, 10 runs (365 atoms): 337 to 816 s each on 16 vCPUs (AMD EPYC, Intel Xeon)."]}